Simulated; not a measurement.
{"formula": "PtCu4Au3", "space_group": "I4/mmm", "property": "relaxed structure and formation energy", "method": {"name": "r²SCAN", "program": "dft", "known_error": "On alloys and other crystals with few anions or none in our tests, it missed measured formation enthalpies by 0.05 eV per atom and volumes by 1.5% on average. Its competing phases and elements may have used any of our builds. Put on one zero, their energies agreed within 0.13 meV per atom in nine of ten, but about one magnetic run in fifty ended in another state."}, "notes": ["A learned potential took the relaxation's first steps, and DFT finished it. No distortion of lower symmetry was looked for, except any that an order of spins or orbitals brings, so the crystal may be unstable against one.", "The values with spin–orbit coupling rest on a further run, with no atom moved. All the others leave it out.", "The hull is built from a list of measured and predicted phases of these elements, in the same method. Most of those were relaxed by a learned potential and then loosely by DFT, which in a few left the potential's cell as it was.", "In our tests the cohesive energies of 22 transition metals missed by 0.4 eV per atom on average, and a compound carries its elements' errors in proportion.", "The states at the Fermi level are averaged over about 0.1 eV.", "A label such as Au1 counts that element's sites, in the structure's order.", "The formation energy is relative to fcc Pt, fcc Cu and fcc Au.", "Our list of phases has no other structure of this formula, so none was compared."], "values": {"formation_energy_eV_per_atom": -0.099, "energy_above_hull_meV_per_atom": 0, "cohesive_energy_eV_per_atom": 4.04, "band_gap_eV": 0.0, "states_at_fermi_level_per_eV_per_atom": 0.26, "unenhanced_sommerfeld_coefficient_mJ_per_K2_per_mol_of_atoms": 0.61, "density_g_per_cm3": 15.19, "volume_Å3_per_atom": 14.21, "magnetic_order": "none", "formation_energy_with_spin_orbit_eV_per_atom": -0.105, "band_gap_with_spin_orbit_eV": 0.0, "states_at_fermi_level_with_spin_orbit_per_eV_per_atom": 0.27, "dimensions_of_bonding": 3, "is_polar": false, "nearest_neighbours_Å": {"Cu–Au": 2.65, "Pt–Cu": 2.65}, "neighbours": {"Pt": "8 Cu at 2.65 Å and 4 Au at 2.82 Å [cuboctahedron]", "Cu": "2 Pt at 2.65 Å, 6 Au (2 at 2.65, 2 at 2.69 and 2 at 2.71 Å) and 4 Cu at 2.82 Å [cuboctahedron]", "Au1": "8 Cu at 2.65 Å and 4 Pt at 2.82 Å [cuboctahedron]", "Au2": "8 Cu (4 at 2.69 and 4 at 2.71 Å) and 4 Au at 2.82 Å [cuboctahedron]"}, "shortest_distances_of_other_pairs_Å": {"Pt–Pt": 3.99}, "lowest_mixture_of_other_formulas": [{"formula": "PtCu3Au2", "space_group": "Cmmm", "share_of_atoms": 0.5, "formation_energy_eV_per_atom": -0.112, "structure_is_from": "Alexandria"}, {"formula": "PtCu6Au5", "space_group": "Immm", "share_of_atoms": 0.5, "formation_energy_eV_per_atom": -0.088, "structure_is_from": "Alexandria"}], "energy_above_that_mixture_meV_per_atom": 0}, "structure": {"cell": {"a": 3.993, "c": 14.257}, "sites": [["Pt", "2a", 0, 0, 0], ["Cu", "8g", 0, 0.5, 0.1226], ["Au", "2b", 0, 0, 0.5], ["Au", "4e", 0, 0, 0.2487]], "relaxed_in": "r²SCAN", "before_relaxation": {"source": "a calculated one from the Alexandria database", "space_group": "I4/mmm", "cell": {"a": 4.021, "c": 14.596}, "sites": [["Pt", "2a", 0, 0, 0], ["Cu", "8g", 0, 0.5, 0.1225], ["Au", "2b", 0, 0, 0.5], ["Au", "4e", 0, 0, 0.2487]]}}, "notes_on_the_results": {"notes": ["The relaxed crystal is itself among the listed phases, one from Alexandria.", "No lower state came from starting with parallel or opposed spins."]}, "run_times": {"relaxation_and_ground_state": ["The learned potential PET-MAD, first guess at the structure, which DFT may not use (8 atoms): 10 s on 4 vCPUs (AMD EPYC).", "r²SCAN single point, 9 runs: from 7 s (8 atoms, 72 k-points, spin-polarised) to 32 s (16 atoms, 196 k-points, spin-polarised, light settings) on 4 vCPUs (AMD EPYC), summing to 2.0 min.", "r²SCAN single point, 2 runs (16 atoms, spin-polarised, light settings): 9 s (200 k-points) and 23 s (288 k-points) on 16 vCPUs (AMD EPYC).", "r²SCAN relaxation (8 atoms, 400 k-points, 5 steps): 14 s on 4 vCPUs (AMD EPYC).", "r²SCAN relaxation (8 atoms, 800 k-points, 5 steps): 8 s on 16 vCPUs (AMD EPYC).", "r²SCAN single point with band energies (8 atoms, 400 k-points, bands at 172 k-points): 22 s on 4 vCPUs (AMD EPYC).", "r²SCAN single point with density of states (8 atoms, 243 k-points, 1,944-point k-mesh for the density of states): 17 s on 4 vCPUs (AMD EPYC).", "r²SCAN+SOC single point with density of states (8 atoms, 243 k-points, 1,944-point k-mesh for the density of states): 15 s on 16 vCPUs (AMD EPYC).", "Together these used 27 vCPU-minutes."]}}